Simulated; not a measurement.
{"formula": "(H3O)CdCl3", "space_group": "Pnma", "property": "dielectric response", "method": {"name": "r²SCAN perturbation theory for the field, and r²SCAN+rVV10 finite displacements for the vibrations, at 0 K", "program": "dft"}, "notes": ["Harmonic stretches of bonds to H lie several per cent above the real ones.", "Any group that turns in the real crystal, and would add to the static permittivity, is held here in one orientation.", "The indices and the reflectance, at normal incidence, hold well below the gap and above the vibrations, and the polarisability is by Clausius and Mossotti's relation. A single permittivity is a mean over directions, and the single index and the reflectance follow from the mean electronic permittivity. The principal indices are listed lowest first, and the birefringence is their spread.", "Tensors have x along a and y in the plane of a and b, and a Born tensor is that of the atom at its site's listed position, with a row for each direction of the field. An element's sites are numbered in the structure's order.", "The listed frequencies are harmonic, at Γ and transverse, with each degenerate set given once. Stability away from Γ wasn't calculated.", "The remaining notes are on the crystal's structure and ground state.", "The gap in r²SCAN+rVV10 is typically 20 to 30% too narrow, by our tests."], "caution": "Some of these results are doubtful; see the notes after them.", "structure": {"cell": {"a": 8.803, "b": 4.044, "c": 14.829}, "sites": [["Cd", "4c", 0.2025, 0.25, 0.026], ["O", "4c", 0.4505, 0.25, 0.799], ["H", "4c", 0.4374, 0.25, 0.7321], ["H", "8d", 0.0197, 0.0546, 0.6883], ["Cl", "4c", -0.0153, 0.25, 0.9031], ["Cl", "4c", 0.1566, 0.25, 0.4635], ["Cl", "4c", 0.3108, 0.25, 0.1891]], "relaxed_in": "r²SCAN+rVV10", "starting_structure": "a calculated one from the Materials Project"}, "values": {"static_permittivity": 7.34, "electronic_permittivity": 2.92, "ionic_permittivity": 4.42, "refractive_index": 1.71, "principal_refractive_indices": [1.671, 1.705, 1.752], "birefringence": 0.081, "reflectance_below_the_gap": 0.069, "electronic_polarisability_Å3_per_formula_unit": 12.3, "static_permittivity_tensor": [[7.28, 0, 0], [0, 8.49, 0], [0, 0, 6.25]], "electronic_permittivity_tensor": [[2.91, 0, 0], [0, 3.07, 0], [0, 0, 2.79]], "born_charges_e": [{"site": "Cd", "mean": 2.3, "tensor": [[2.26, 0, 0.2], [0, 2.7, 0], [0.19, 0, 1.95]]}, {"site": "O", "mean": -1.25, "tensor": [[-1.06, 0, -0.23], [0, -1.43, 0], [-0.43, 0, -1.27]]}, {"site": "H1", "mean": 0.8, "tensor": [[0.42, 0, 0.1], [0, 0.28, 0], [0.1, 0, 1.69]]}, {"site": "H2", "mean": 0.82, "tensor": [[0.96, -0.65, -0.03], [-0.7, 1.12, 0.2], [-0.22, 0.36, 0.38]]}, {"site": "Cl1", "mean": -1.24, "tensor": [[-1.18, 0, -0.16], [0, -1.14, 0], [-0.26, 0, -1.41]]}, {"site": "Cl2", "mean": -1.11, "tensor": [[-1.04, 0, -0.25], [0, -1.55, 0], [-0.21, 0, -0.75]]}, {"site": "Cl3", "mean": -1.13, "tensor": [[-1.32, 0, -0.22], [0, -1.1, 0], [-0.42, 0, -0.97]]}], "infrared_active_frequencies_cm-1": [19, 44, 56, 62, 64, 85, 88, 98, 141, 149, 164, 177, 190, 194, 194, 205, 223, 223, 226, 241, 278, 308, 392, 422, 469, 485, 1231, 1265, 1635, 1688, 1692, 2719, 2948, 2998, 3180, 3181], "permittivity_that_each_adds": [0.16, 0.0, 0.39, 0.13, 0.77, 0.34, 0.33, 0.08, 0.0, 0.07, 0.25, 0.01, 0.42, 0.2, 0.15, 0.16, 0.46, 0.01, 0.05, 0.0, 0.2, 0.0, 0.01, 0.02, 0.0, 0.0, 0.05, 0.01, 0.0, 0.0, 0.0, 0.06, 0.03, 0.02, 0.0, 0.02], "other_optical_frequencies_cm-1": [23, 41, 46, 47, 48, 61, 63, 71, 74, 76, 76, 84, 89, 95, 104, 116, 117, 138, 150, 156, 167, 199, 204, 204, 206, 207, 218, 218, 221, 228, 231, 255, 267, 277, 304, 388, 388, 392, 436, 465, 486, 488, 488, 1230, 1265, 1634, 1634, 1635, 1689, 1691, 2719, 2720, 2720, 2947, 3025, 3188, 3223], "highest_polar_longitudinal_frequency_cm-1": 3222}, "ground_state": {"method": "r²SCAN+rVV10", "program": "dft", "energy_above_hull_meV_per_atom": 26, "magnetic_order": "none"}, "notes_on_the_results": {"notes": ["Of the 4.42 that the ions add to the mean permittivity, 0.77 comes from the vibration at 64 cm⁻¹ (kinetic energy 54% Cl, 31% Cd and 12% O), 0.46 from that at 223 cm⁻¹ (52% O, 36% Cl and 10% H) and 0.42 from that at 190 cm⁻¹ (56% O, 32% Cl and 11% H). The lowest vibration that adds 0.1 or more is at 19 cm⁻¹ (55% Cd and 41% Cl), and adds 0.16. The polar vibrations' mean frequency, weighted by what each adds and taken over inverse squares, is 69 cm⁻¹.", "The lowest optical vibration's kinetic energy is 55% Cd and 41% Cl, and the highest one's 95% H.", "The lowest frequency is too near zero to tell whether the crystal would distort, since for such a vibration a real one under 20 cm⁻¹ can't be told from an imaginary one.", "The structure's symmetry forbids piezoelectricity.", "The remaining notes are on the crystal's structure and ground state.", "The crystal's relaxation moved far from the starting structure."], "on_the_method": {"known_error": "In our tests against measurements, in r²SCAN, electronic permittivities of main-group and closed-shell compounds were typically 4% too high (65 crystals), and static ones under 20 were 4% off (85, mostly measured at room temperature), but no tested crystal was molecular or hydrogen-bonded."}}, "run_times": {"this_property": ["r²SCAN+rVV10 finite-difference Γ-point phonons with their ground state (32 atoms, 20 k-points): 2.7 min on 16 vCPUs (Intel Xeon).", "r²SCAN DFPT permittivity and Born charges with their ground state (32 atoms, 20 k-points, further k-points of its own for the field's response): 21 s on 16 vCPUs (AMD EPYC).", "Together these used 48 vCPU-minutes."]}}